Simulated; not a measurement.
{"formula": "RbAuPuTe3", "space_group": "Cmcm", "property": "Bader charges", "method": {"name": "r²SCAN+rVV10, with Bader's analysis of the density", "program": "our DFT code", "known_error": "In our tests on over 100 crystals, our DFT code's and VASP's mean charges of an element differed by 0.01 e in the median, and by about 0.3 e at most, in perchlorates, where our DFT code's match a calculation with all the electrons."}, "notes": ["Sites are numbered by element in the order of the structure's list, and are given only where an element's atoms differ by 0.05 e or more.", "A Bader charge is not an oxidation state: in a salt it's usually smaller, and in an alloy it also counts how the atoms share the space.", "Our own script averages the atoms' charges, and gives any maximum of the density on a bond between two like atoms of a non-metal or metalloid to those atoms.", "Electrons between the atoms, as in an electride, count as an atom's unless the density has a maximum there.", "The values leave out spin–orbit coupling.", "The remaining notes are on the crystal's structure and ground state.", "A partly filled 5f shell has several states in r²SCAN, and a calculation can end in one that is up to 0.1 eV per atom above the lowest, with another gap and another ranking of the magnetic orders. In our tests, r²SCAN's volumes for metals with moments on plutonium ran from 6% too small to 10% too large.", "The ground state's moments on plutonium are the spins alone, without the orbital moments that spin–orbit coupling brings. The real moments on plutonium, and their order, may be quite different, and in many such metals they vanish.", "DFT can miss strong correlation in the 5f bands of plutonium, so the real states at the Fermi level may be quite different.", "r²SCAN+rVV10 can give a metal moments that are too large, or that the real one lacks, and can choose the wrong order."], "caution": "The crystal's structure or ground state is in some doubt; see the notes after the results.", "structure": {"cell": {"a": 4.401, "b": 16.029, "c": 11.267}, "sites": [["Rb", "4c", 0, 0.2461, 0.25], ["Au", "4c", 0, 0.537, 0.25], ["Pu", "4a", 0, 0, 0], ["Te", "4c", 0, 0.928, 0.25], ["Te", "8f", 0, 0.3697, 0.5475]], "relaxed_in": "r²SCAN+rVV10", "starting_structure": "a calculated one from the Alexandria database"}, "values": {"mean_charges_e": {"Rb": 0.79, "Au": -0.4, "Pu": 1.6, "Te": -0.66}, "charges_of_unlike_sites_e": {"Te1": -0.56, "Te2": -0.71}, "mean_basin_volumes_Å3": {"Rb": 28.2, "Au": 26.2, "Pu": 21.4, "Te": 41.0}}, "ground_state": {"method": "r²SCAN+rVV10", "program": "our DFT code", "energy_above_hull_meV_per_atom": 1, "magnetic_order": "antiferromagnetic", "kind_of_order_is_decided_in_this_method": false}, "notes_on_the_results": {"notes": ["The remaining notes are on the crystal's structure and ground state.", "The magnetic order is undecided, since the lowest states are too close to rank with confidence.", "Spin–orbit coupling takes the ground state's density of states at the Fermi level from 0.27 to 0.14 per eV per atom."]}, "run_times": {"this_property": ["Our DFT code, r²SCAN+rVV10 single point with Bader charges (24 atoms, 200 k-points, spin-polarised): 18 min on 16 vCPUs (Intel Xeon)."]}}